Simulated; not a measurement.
{"formula": "Ba3PtBi3", "space_group": "C2/m", "property": "plasma frequency and Fermi velocity", "method": {"name": "r²SCAN+rVV10", "program": "The DFT code and BoltzTraP2 26.3.1", "known_error": "In our tests on 28 metals, its plasma frequencies missed the measured ones by 13% in the median and were mostly too high, most of all in the magnets Fe and FeSn, at 1.7 and 2.6 times the measured."}, "notes": ["BoltzTraP2 interpolated the bands from 908 irreducible k-points. The sums over the Fermi surface are at 300 K, without spin–orbit coupling. The plasma frequency is Drude's, unscreened. All electrons are taken to have one mean free path λ, which isn't calculated. Correlations that make electrons heavier are left out."], "values": {"plasma_frequency_eV": 1.89, "rms_fermi_velocity_1e5_m_per_s": 3.77, "resistivity_times_mean_free_path_1e-16_ohm_m2": 56.0, "lowest_plasma_frequency_eV": 1.02, "highest_plasma_frequency_eV": 2.85, "resistivity_times_mean_free_path_along_best_axis_1e-16_ohm_m2": 27.6, "resistivity_times_mean_free_path_along_worst_axis_1e-16_ohm_m2": 138}, "structure": {"cell": {"a": 12.694, "b": 4.771, "c": 17.446, "beta": 107.89}, "sites": [["Ba", "4i", 0.0318, 0, 0.2411], ["Ba", "4i", 0.1801, 0, 0.0864], ["Ba", "4i", 0.3881, 0, 0.3968], ["Pt", "4i", 0.3193, 0, 0.6038], ["Bi", "4i", 0.1345, 0, 0.4585], ["Bi", "4i", 0.2468, 0, 0.7417], ["Bi", "4i", 0.4469, 0, 0.0666]], "relaxed_in": "r²SCAN+rVV10", "starting_structure": "a calculated one from the Alexandria database"}, "ground_state": {"method": "r²SCAN+rVV10", "program": "dft", "energy_above_hull_meV_per_atom": 58, "magnetic_order": "none"}, "notes_on_the_results": {"notes": ["The plasma frequency is 2.85 eV along b, 1.27 along a and 1.02 normal to the ab plane, with a root mean square of 1.89. On their own k-mesh, these sums have 0.35 states per eV and atom at the Fermi level.", "The resistivity times λ is 27.6 × 10⁻¹⁶ Ω m² along b, 99.7 along a and 138 normal to the ab plane, with a harmonic mean of 56.0.", "The remaining notes are on the crystal's structure and ground state.", "Spin–orbit coupling takes the ground state's density of states at the Fermi level from 0.38 to 0.48 per eV per atom."]}, "run_times": {"this_property": ["r²SCAN+rVV10 single point with band energies, 7 runs (14 atoms, 108 k-points): from 22 s (bands at 43 k-points) to 92 s (bands at 908 k-points) on 16 vCPUs (Intel Xeon), summing to 6.1 min.", "BoltzTraP2, band interpolation and Boltzmann transport, 4 runs (14 atoms, 7 bands): from 2 s (314 irreducible k-points) to 3 s (908 irreducible k-points) on 4 vCPUs (AMD EPYC), summing to 11 s.", "Together these used 98 vCPU-minutes."]}}